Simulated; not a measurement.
{"material": "amorphous SiO₂/largely crystalline HfO₂ with an oxide layer of 75% Gd and 25% Be", "family": "dipole layers between amorphous silica and largely crystalline hafnia", "design": {"dopant": "Be", "codopant": "Gd", "share": 75}, "added_cations_1e14_per_cm2": {"Be": 1.81, "Gd": 5.44}, "method": "Learned potentials made this structure. NEP89 quenched the two films, and PET-MAD relaxed them, and then, with every mass set to 25 u, melted the middle of the stack at 5000 K, held it at 3200 K for 4.5 ps, cooled it to 1400 K in 9 ps and then to 100 K, and relaxed it. r²SCAN in VASP at 420 eV (PAW, Γ point, dipole correction) then relaxed it for up to 12 steps, towards 0.12 eV/Å. Atoms tagged 0 stayed where the potentials put them, and those tagged 2 moved as one body. A threshold shift is the vacuum step of a blank, which is the same stack with a layer of HfO₂, less this stack's. The learned potential is poor for open 4f shells, so it melted Y in place of Gd, and only the DFT relaxation tells the two apart. There Gd is trivalent, with its 4f electrons held in the core, so their levels are left out of the gap. Our DFT code has no PAW file of Eu, Gd or Yb with 4f in the core, so VASP calculated these cells. The undoped ones are our DFT code's.", "check_against_measurements": "This method missed its check: for six elements, differences between mean shifts were 0.32 V off, where 0.25 was allowed and predicting no change gives 0.44. That supports a large change's direction, and not its size. The other quantities are unchecked. No measured shift was compared for Be. Measured with Gd alone, in other stacks: about −0.35 V from a cap of unknown dose, though +0.11 V without the gate's silicon overlayer (Caraveo-Frescas et al., Applied Physics Letters, 2012).", "limits": "There is no silicon channel, gate metal or fixed charge, and the layer was put at the interface by hand. The potentials have no explicit long-range electrostatics. PET-MAD's energies favour large dipoles more than r²SCAN's do, so it probably exaggerates differences between layers. The slab's free faces can set its gap. The melt's height is fixed by an assumed volume for each oxide, which the added thickness mostly repeats.", "note": "This is one small glass. Its step scatters from glass to glass by 0.6 to 1.2 V, depending on the layer, so only the mean of many is a prediction. A state's shares are of its weight inside VASP's PAW spheres, and another division would give other shares.", "zero_of_the_shifts": "The blank only adds HfO₂ to HfO₂, which should shift nothing, yet its vacuum step lies 0.26 ± 0.05 V from that of the stack with no layer, for an unknown cause. So the zero of these shifts is unsure by about that much, and those from the blank were mostly more negative than the measured ones.", "threshold_shift_of_all_cells_V": {"mean": -0.339, "standard_error": 0.062, "cells": 125, "mean_from_the_stack_with_no_layer": -0.072}, "r2SCAN": {"vacuum_step_hafnia_less_silica_eV": -0.711, "slab_gap_eV": 4.149, "highest_filled_state_shares": {"O": 0.92, "Si": 0.0, "Hf": 0.08, "Gd": 0.01, "Be": 0.0}, "lowest_empty_state_shares": {"O": 0.2, "Si": 0.03, "Hf": 0.41, "Gd": 0.36, "Be": 0.0}, "threshold_shift_V": -0.24, "largest_force_left_eV_per_angstrom": 0.445, "dopants": {"Be": {"effective_coordination_number": 2.95, "oxygen_bond_angstrom": 1.57, "share_of_its_oxygens_on_Si": 0.33, "share_of_its_oxygens_on_Hf": 1.0}, "Gd": {"effective_coordination_number": 4.92, "oxygen_bond_angstrom": 2.285, "share_of_its_oxygens_on_Si": 0.36, "share_of_its_oxygens_on_Hf": 0.8}}, "Si_O_Si_bridges": 41, "oxygens_on_one_Si": 14, "O_O_bonds": 0}, "structure_from_the_learned_potentials": {"cell_angstrom": [10.5, 10.5, 29.0], "elements": "O O O O Si O O Si O O O Si O O Si O O Si O O O O O O O O O O Si O Si O Si O O Si O Si O O O O Si O Si O O Si O O Si Si Si O O Si O O O O O Si Si O Si Si O Si Si Si O O O O O O O O O O Hf Hf Hf Hf Hf O Hf O O Hf Hf O O O O O O O O Hf O O O Hf Hf O Hf O O Hf Hf O Hf O O Hf O O O O O O Hf O O Hf Hf Hf O O Hf Hf Hf O Hf O O O O O O O O O O O O O Gd Be Gd O O Gd Gd Gd O Gd O O Be O O", "tags": "0100001010110000100011001011011001110111011010101010100011111110001101102121212122212111221212222211221212211112222121111221121121112222111112211111111111111111111", "positions_angstrom": [[1.927, 1.31, 7.792], [9.876, 9.939, 14.368], [3.949, 4.829, 6.021], [0.362, 1.265, 5.672], [1.901, 1.433, 6.16], [4.692, 8.739, 5.537], [6.499, 6.868, 12.376], [2.369, 4.428, 6.151], [1.669, 1.165, 12.446], [0.579, 6.617, 7.595], [0.568, 5.153, 12.116], [7.409, 4.677, 15.609], [9.398, 4.539, 7.372], [5.057, 4.369, 8.222], [8.849, 8.543, 6.217], [2.846, 0.21, 5.645], [0.361, 9.215, 12.248], [0.757, 1.27, 8.909], [10.086, 7.746, 5.496], [2.122, 8.178, 6.016], [8.19, 9.295, 12.386], [8.677, 5.71, 11.471], [7.41, 8.107, 5.584], [7.438, 3.297, 8.598], [5.809, 2.554, 10.337], [5.612, 6.641, 6.831], [4.629, 7.987, 9.759], [2.202, 8.411, 10.617], [5.364, 5.053, 6.791], [9.225, 3.147, 11.307], [2.181, 5.166, 12.2], [6.166, 9.104, 7.655], [8.04, 3.655, 7.12], [2.554, 3.595, 11.978], [10.47, 4.977, 9.666], [8.629, 8.587, 9.373], [9.86, 1.13, 8.104], [9.508, 8.881, 13.181], [5.23, 0.704, 12.104], [0.987, 2.398, 10.064], [2.357, 2.89, 5.598], [8.287, 10.103, 9.792], [7.277, 6.338, 11.03], [6.804, 4.389, 6.31], [2.072, 2.2, 11.291], [1.598, 4.3, 7.607], [3.344, 1.636, 10.455], [5.981, 8.136, 6.348], [4.222, 7.977, 12.364], [1.528, 5.65, 5.396], [4.862, 1.217, 10.617], [9.491, 1.085, 6.517], [6.126, 3.879, 9.377], [8.904, 10.156, 6.065], [3.611, 9.394, 7.843], [0.962, 7.053, 6.078], [8.88, 5.096, 15.071], [10.065, 8.128, 10.051], [7.508, 7.539, 9.97], [0.826, 10.425, 9.83], [6.395, 5.144, 10.331], [9.492, 6.61, 15.234], [3.552, 7.604, 10.944], [8.875, 8.168, 7.791], [4.966, 9.235, 8.734], [0.256, 5.11, 8.11], [3.08, 6.022, 11.098], [9.836, 4.632, 11.137], [3.306, 9.262, 6.244], [0.737, 9.043, 10.636], [5.278, 0.077, 9.567], [8.444, 2.309, 6.297], [2.648, 6.607, 23.541], [2.698, 10.332, 20.004], [2.644, 1.358, 23.544], [7.422, 1.289, 13.33], [6.146, 9.047, 23.6], [9.2, 2.803, 19.429], [4.393, 1.397, 21.59], [4.398, 1.506, 18.354], [9.647, 5.236, 22.07], [4.397, 2.651, 23.174], [0.898, 7.899, 23.172], [1.481, 6.172, 17.7], [7.895, 7.9, 23.172], [1.931, 8.391, 14.638], [1.022, 9.948, 19.078], [9.614, 10.437, 19.819], [7.896, 1.4, 21.589], [0.897, 2.649, 23.173], [6.526, 7.85, 16.26], [2.647, 9.048, 23.604], [0.711, 7.737, 18.86], [0.898, 4.121, 21.784], [0.892, 1.399, 21.588], [2.647, 3.799, 23.602], [9.645, 6.604, 23.542], [7.894, 6.65, 21.587], [2.6, 5.897, 13.639], [3.419, 8.808, 16.024], [6.145, 6.606, 23.542], [9.647, 3.795, 23.595], [6.107, 6.847, 17.89], [2.649, 10.486, 22.075], [1.436, 10.481, 14.049], [6.146, 1.358, 23.544], [6.146, 5.236, 22.071], [6.56, 2.726, 19.32], [10.052, 5.352, 19.873], [4.544, 9.94, 18.992], [4.485, 3.022, 19.804], [7.896, 9.373, 21.784], [6.146, 10.486, 22.074], [9.647, 9.044, 23.595], [6.147, 3.798, 23.599], [7.965, 1.171, 19.357], [4.394, 6.648, 21.585], [5.128, 9.3, 17.12], [4.546, 4.122, 18.108], [0.992, 1.408, 18.418], [5.874, 5.141, 20.039], [4.396, 4.121, 21.784], [4.396, 7.898, 23.172], [6.362, 5.878, 15.161], [7.321, 4.394, 17.216], [7.897, 2.651, 23.172], [4.945, 6.233, 13.539], [5.902, 2.721, 17.202], [4.396, 9.371, 21.785], [2.584, 3.111, 20.067], [0.727, 3.219, 19.362], [4.528, 6.272, 18.942], [9.648, 10.486, 22.072], [0.9, 9.372, 21.785], [2.647, 5.236, 22.072], [7.896, 4.122, 21.783], [1.106, 4.192, 17.69], [3.164, 6.854, 16.982], [6.271, 10.472, 19.89], [9.555, 7.375, 13.783], [4.531, 2.35, 15.788], [9.647, 1.354, 23.545], [0.896, 6.647, 21.587], [2.348, 5.832, 19.556], [0.898, 1.301, 15.346], [6.984, 3.146, 15.203], [5.038, 4.364, 13.165], [4.147, 8.101, 19.377], [8.318, 0.788, 15.239], [1.67, 6.883, 14.552], [2.553, 1.561, 16.72], [7.059, 9.537, 15.082], [8.534, 7.382, 16.268], [6.124, 9.291, 13.105], [8.174, 1.237, 11.269], [7.924, 4.665, 19.286], [4.961, 7.908, 14.85], [5.409, 2.408, 13.79], [7.475, 1.249, 17.334], [2.369, 9.828, 17.458], [0.737, 6.567, 20.041], [3.263, 0.061, 14.975], [0.575, 6.424, 15.684]]}, "structure_after_r2SCAN": {"cell_angstrom": [10.5, 10.5, 29.0], "elements": "O O O O Si O O Si O O O Si O O Si O O Si O O O O O O O O O O Si O Si O Si O O Si O Si O O O O Si O Si O O Si O O Si Si Si O O Si O O O O O Si Si O Si Si O Si Si Si O O O O O O O O O O Hf Hf Hf Hf Hf O Hf O O Hf Hf O O O O O O O O Hf O O O Hf Hf O Hf O O Hf Hf O Hf O O Hf O O O O O O Hf O O Hf Hf Hf O O Hf Hf Hf O Hf O O O O O O O O O O O O O Gd Be Gd O O Gd Gd Gd O Gd O O Be O O", "tags": "0100001010110000100011001011011001110111011010101010100011111110001101102121212122212111221212222211221212211112222121111221121121112222111112211111111111111111111", "positions_angstrom": [[1.927, 1.31, 7.792], [10.008, 10.087, 14.229], [3.949, 4.829, 6.021], [0.362, 1.265, 5.672], [1.901, 1.433, 6.16], [4.692, 8.739, 5.537], [6.514, 7.046, 12.251], [2.369, 4.428, 6.151], [1.795, 1.176, 12.246], [0.579, 6.617, 7.595], [0.62, 5.261, 12.11], [7.53, 4.846, 15.274], [9.398, 4.539, 7.372], [5.057, 4.369, 8.222], [8.849, 8.543, 6.217], [2.846, 0.21, 5.645], [0.518, 9.242, 12.18], [0.757, 1.27, 8.909], [10.086, 7.746, 5.496], [2.122, 8.178, 6.016], [8.341, 9.407, 12.242], [8.691, 5.779, 11.474], [7.41, 8.107, 5.584], [7.438, 3.297, 8.598], [5.85, 2.563, 10.346], [5.612, 6.641, 6.831], [4.676, 7.952, 9.7], [2.234, 8.416, 10.407], [5.364, 5.053, 6.791], [9.306, 3.24, 11.356], [2.235, 5.237, 12.179], [6.166, 9.104, 7.655], [8.04, 3.655, 7.12], [2.567, 3.652, 11.943], [10.482, 5.028, 9.668], [8.627, 8.604, 9.344], [9.86, 1.13, 8.104], [9.629, 8.998, 13.08], [4.951, 0.764, 12.048], [0.946, 2.453, 10.004], [2.357, 2.89, 5.598], [8.232, 10.118, 9.663], [7.296, 6.389, 10.987], [6.804, 4.389, 6.31], [2.109, 2.301, 11.162], [1.598, 4.3, 7.607], [3.36, 1.862, 10.21], [5.981, 8.136, 6.348], [4.194, 8.063, 12.263], [1.528, 5.65, 5.396], [4.796, 1.269, 10.542], [9.491, 1.085, 6.517], [6.13, 3.902, 9.379], [8.904, 10.156, 6.065], [3.611, 9.394, 7.843], [0.962, 7.053, 6.078], [9.042, 5.247, 14.858], [10.057, 8.169, 10.041], [7.521, 7.533, 9.878], [0.809, 10.454, 9.825], [6.443, 5.162, 10.307], [9.653, 6.749, 15.115], [3.555, 7.619, 10.857], [8.875, 8.168, 7.791], [4.966, 9.235, 8.734], [0.256, 5.11, 8.11], [3.084, 6.05, 11.018], [9.88, 4.733, 11.163], [3.306, 9.262, 6.244], [0.782, 9.042, 10.572], [5.256, 0.09, 9.557], [8.444, 2.309, 6.297], [2.79, 6.956, 23.172], [2.846, 10.663, 19.674], [2.786, 1.706, 23.175], [7.337, 1.295, 13.007], [6.288, 9.396, 23.231], [9.343, 3.137, 19.128], [4.535, 1.746, 21.221], [4.542, 1.785, 18.045], [9.789, 5.584, 21.701], [4.538, 2.999, 22.805], [1.039, 8.248, 22.803], [1.709, 6.341, 17.629], [8.037, 8.249, 22.803], [2.081, 8.539, 14.528], [1.169, 10.227, 18.795], [9.743, 10.748, 19.506], [8.037, 1.748, 21.22], [1.038, 2.998, 22.804], [6.69, 8.086, 16.049], [2.789, 9.396, 23.235], [0.859, 8.026, 18.624], [1.04, 4.47, 21.415], [1.034, 1.747, 21.219], [2.789, 4.147, 23.233], [9.787, 6.953, 23.173], [8.035, 6.998, 21.218], [2.68, 6.0, 13.588], [3.568, 9.051, 15.856], [6.286, 6.955, 23.173], [9.788, 4.144, 23.226], [6.343, 7.111, 17.693], [2.791, 10.834, 21.706], [1.565, 10.588, 13.882], [6.288, 1.706, 23.175], [6.288, 5.585, 21.702], [6.679, 2.997, 19.001], [10.105, 5.816, 19.538], [4.704, 10.269, 18.729], [4.623, 3.376, 19.474], [8.038, 9.721, 21.415], [6.288, 10.835, 21.705], [9.789, 9.393, 23.226], [6.289, 4.146, 23.23], [8.111, 1.512, 19.037], [4.536, 6.996, 21.216], [5.304, 9.57, 16.886], [4.703, 4.395, 17.768], [1.104, 1.662, 18.156], [6.004, 5.403, 19.719], [4.538, 4.469, 21.416], [4.538, 8.247, 22.803], [6.499, 6.076, 14.91], [7.398, 4.552, 16.869], [8.039, 2.999, 22.804], [4.982, 6.428, 13.431], [5.995, 2.942, 16.904], [4.538, 9.719, 21.416], [2.74, 3.275, 19.8], [0.894, 3.364, 19.138], [4.683, 6.607, 18.703], [9.79, 10.834, 21.703], [1.042, 9.721, 21.416], [2.789, 5.584, 21.703], [8.038, 4.471, 21.414], [1.312, 4.378, 17.502], [3.309, 7.065, 16.77], [6.443, 10.776, 19.571], [9.69, 7.499, 13.667], [4.616, 2.648, 15.504], [9.788, 1.702, 23.176], [1.037, 6.995, 21.218], [2.769, 5.97, 19.308], [0.989, 1.522, 15.04], [7.12, 3.331, 14.801], [5.085, 4.607, 12.914], [4.237, 8.432, 19.014], [8.457, 1.051, 14.958], [1.816, 7.03, 14.511], [2.61, 1.904, 16.425], [7.244, 9.744, 14.903], [8.669, 7.52, 16.125], [6.211, 9.51, 12.959], [8.243, 1.358, 11.017], [8.015, 5.02, 18.894], [5.11, 8.143, 14.688], [5.405, 2.595, 13.483], [7.614, 1.527, 17.029], [2.432, 10.083, 17.188], [0.391, 7.124, 19.772], [3.384, 0.266, 14.783], [0.717, 6.588, 15.611]]}, "run_times": ["melt and quench of 2 cells with the learned potential PET-MAD, 64 runs (163 atoms): 2,070 to 7,181 s each on 4 vCPUs (AMD EPYC, Intel Xeon).", "r²SCAN relaxation in VASP, 127 runs (163 atoms): 736 to 7,932 s each on 16 vCPUs (AMD EPYC, Intel Xeon).", "HSE06 single point in VASP, 4 runs (163 atoms): 1,262 to 3,246 s each on 16 vCPUs (AMD EPYC)."]}